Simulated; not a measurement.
{"formula": "Mg3RhAl3Ge2", "space_group": "P-62m", "property": "orbital make-up of the electronic states", "method": {"name": "r²SCAN, with Löwdin's projections of the states", "program": "our DFT code", "known_error": "In our tests on 61 crystals, our DFT code and VASP agreed within 0.05 eV on a centre and 1 point on a share nine times in ten, but another choice of orbitals often changes a share by 10 to 60% of itself, and typically moves a centre by 0.1 eV, or by 0.3 for an early metal's d and 0.7 for a metal's p."}, "notes": ["Our DFT code projects the states on free atoms' orbitals, made orthogonal by Löwdin's method, and our own script averages over energy, so counts and shares are approximate.", "A shell's centre is the mean energy of the middle 80% of its filled states, over all its element's atoms, and its marks are the means around their 10% and 90% points. Its count includes its share of the bonds, so a formally empty shell has one too.", "Energies are from the Fermi level, and states are counted down to −12 eV, or −17 for Al 3p, Ge 4s and Ge 4p. A shell may have gaps between its marks, so its centre is a mean and needn't be a level. Weight in a distant band can pull a mark far out, and the centre too.", "Densities of states are of both spins, and are converged to about 5%, except beside narrow peaks and in dips. Those at the Fermi level are averaged over about 0.1 eV, so beside a steep edge they take in its tail.", "The rest of the states lies in shells that aren't named, such as most elements' outer s, or in no orbital, as between the atoms. Most metals' empty p shells aren't projected on, so their neighbours' counts and shares take in part of that weight."], "values": {"filled_shells": {"Rh 4d": {"electrons_per_atom": 8.7, "centre_eV": -2.78, "lower_mark_eV": -4.4, "upper_mark_eV": -1.5}, "Al 3p": {"electrons_per_atom": 2.4, "centre_eV": -3.8, "lower_mark_eV": -8.7, "upper_mark_eV": -0.7}, "Ge 4s": {"electrons_per_atom": 1.5, "centre_eV": -8.58, "lower_mark_eV": -10.6, "upper_mark_eV": -3.4}, "Ge 4p": {"electrons_per_atom": 3.7, "centre_eV": -2.89, "lower_mark_eV": -6.1, "upper_mark_eV": -0.6}}, "states_at_the_fermi_level_per_eV_per_atom": 0.42, "mean_states_per_eV_per_atom_in_ranges_from_the_fermi_level": {"−1.5 to 0 eV": 0.4, "−0.3 to 0 eV": 0.43, "0 to 0.3 eV": 0.31, "0 to 1.5 eV": 0.19}, "shares_at_the_fermi_level_percent": {"Ge 4p": 38, "Al 3p": 33, "Rh 4d": 6, "Ge 4s": 2, "the rest": 21}, "states_at_the_fermi_level_per_eV_per_atom_of_its_element": {"Rh 4d": 0.23, "Al 3p": 0.41, "Ge 4s": 0.032, "Ge 4p": 0.71}}, "structure": {"cell": {"a": 6.748, "c": 3.952}, "sites": [["Mg", "3f", 0.401, 0, 0], ["Rh", "1a", 0, 0, 0], ["Al", "3g", 0.7583, 0, 0.5], ["Ge", "2d", "1/3", "2/3", 0.5]], "relaxed_in": "r²SCAN", "starting_structure": "a calculated one from the Alexandria database"}, "ground_state": {"method": "r²SCAN", "program": "our DFT code", "energy_above_hull_meV_per_atom": 75, "magnetic_order": "none"}, "notes_on_the_results": {"notes": ["Within 1.5 eV of the Fermi level the density of states, per eV and atom and averaged over about 0.1 eV, is highest (0.58) at −1.35 eV. Within 1.5 eV of the Fermi level it is lowest (0.091) at +0.85 eV."]}, "run_times": {"this_property": ["Our DFT code, r²SCAN single point with density of states (9 atoms, 324 k-points, 2,057-point k-mesh for the density of states): 44 s on 4 vCPUs (AMD EPYC)."]}}